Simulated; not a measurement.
{"formula": "Sr2NiCuGe4", "space_group": "Amm2", "property": "Bader charges", "method": {"name": "r²SCAN, with Bader's analysis of the density", "program": "our DFT code", "known_error": "In our tests on over 100 crystals, our DFT code's and VASP's mean charges of an element differed by 0.01 e in the median, and by about 0.3 e at most, in perchlorates, where our DFT code's match a calculation with all the electrons."}, "notes": ["Sites are numbered by element in the order of the structure's list, and are given only where an element's atoms differ by 0.05 e or more.", "A Bader charge is not an oxidation state: in a salt it's usually smaller, and in an alloy it also counts how the atoms share the space.", "Our own script averages the atoms' charges, and gives any maximum of the density on a bond between two like atoms of a non-metal or metalloid to those atoms.", "Electrons between the atoms, as in an electride, count as an atom's unless the density has a maximum there."], "values": {"mean_charges_e": {"Sr": 1.37, "Ni": -0.41, "Cu": -0.3, "Ge": -0.51}, "charges_of_unlike_sites_e": {"Ge1": -0.32, "Ge2": -0.67, "Ge3": -0.75, "Ge4": -0.28}, "mean_basin_volumes_Å3": {"Sr": 18.3, "Ni": 15.7, "Cu": 16.2, "Ge": 23.3}}, "structure": {"cell": {"a": 4.166, "b": 4.44, "c": 17.479}, "sites": [["Sr", "2a", 0, 0, 0], ["Sr", "2b", 0.5, 0, 0.2157], ["Ni", "2a", 0, 0, 0.7903], ["Cu", "2b", 0.5, 0, 0.432], ["Ge", "2a", 0, 0, 0.3566], ["Ge", "2a", 0, 0, 0.6538], ["Ge", "2b", 0.5, 0, 0.5707], ["Ge", "2b", 0.5, 0, 0.856]], "relaxed_in": "r²SCAN", "starting_structure": "a calculated one from the Open Quantum Materials Database"}, "ground_state": {"method": "r²SCAN", "program": "our DFT code", "energy_above_hull_meV_per_atom": 27, "magnetic_order": "none"}, "run_times": {"this_property": ["Our DFT code, r²SCAN single point with Bader charges (8 atoms, 512 k-points): 53 s on 4 vCPUs (AMD EPYC)."]}}